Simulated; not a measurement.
{"formula": "Ca3Ni2O7", "space_group": "Cmc2_1", "property": "electric field gradients and quadrupole couplings", "method": {"name": "r²SCAN+U (U = 2.4 eV on Ni)", "program": "our DFT code", "known_error": "In our tests on 74 crystals, none a known magnet or with a U, 83 quadrupole couplings lay typically 10% from the measured ones, but small ones can be far off, and in four salts with nearly degenerate d orbitals Fe's Mössbauer splittings were mostly 1.6 to 3 times too large."}, "notes": ["The gradients are for atoms at rest. Vzz is the tensor's principal value of largest size. A coupling is the size of eQVzz/h, for the isotope's tabulated quadrupole moment Q (Stone, IAEA, INDC(NDS)-0833, 2021). A site's number counts its element's sites in the structure's order.", "The gradient at Ni is less sure than the known error says. In our repeats of gradients over 0.3 × 10²¹ V/m² that passed our other checks, our DFT code's and VASP's sizes differed by over a quarter at 17 of 48 sites of Ni and 12 of 44 of Ir, against 4% of all others.", "The gradients are those of the magnetic state, whose order, uneven filling of the orbitals or slight distortion can give a site a gradient or an asymmetry that the structure's symmetry forbids. Where it makes a site's atoms differ, the largest is given. An NQR line leaves out the hyperfine field of that order, which would split it.", "The remaining notes are on the crystal's structure and ground state.", "r²SCAN+U can choose the wrong magnetic order, or give one to a crystal that really has none."], "caution": "Some of these results are doubtful; see the notes after them.", "values": {"sites": {"Ca1": {"Vzz_1e21_V_per_m2": -2.05, "asymmetry": 0.52, "isotope": "43Ca", "quadrupole_coupling_size_MHz": 2.02, "highest_NQR_line_MHz": 0.42}, "Ca2": {"Vzz_1e21_V_per_m2": -3.05, "asymmetry": 0.65, "isotope": "43Ca", "quadrupole_coupling_size_MHz": 3.01, "highest_NQR_line_MHz": 0.617}, "Ni": {"Vzz_1e21_V_per_m2": -1.14, "asymmetry": 0.17, "isotope": "61Ni", "quadrupole_coupling_size_MHz": 4.48, "highest_NQR_line_MHz": 2.25}, "O1": {"Vzz_1e21_V_per_m2": 14.5, "asymmetry": 0.19, "Vzz_axis": "along a (towards a neighbouring Ni)", "isotope": "17O", "quadrupole_coupling_size_MHz": 8.96, "highest_NQR_line_MHz": 2.67}, "O2": {"Vzz_1e21_V_per_m2": 16.1, "asymmetry": 0.37, "Vzz_axis": "towards a neighbouring Ni", "isotope": "17O", "quadrupole_coupling_size_MHz": 9.95, "highest_NQR_line_MHz": 2.91}, "O3": {"Vzz_1e21_V_per_m2": 16.2, "asymmetry": 0.27, "Vzz_axis": "towards a neighbouring Ni", "isotope": "17O", "quadrupole_coupling_size_MHz": 10.0, "highest_NQR_line_MHz": 2.97}, "O4": {"Vzz_1e21_V_per_m2": 12.2, "asymmetry": 0.08, "Vzz_axis": "towards a neighbouring Ni", "isotope": "17O", "quadrupole_coupling_size_MHz": 7.56, "highest_NQR_line_MHz": 2.26}}}, "structure": {"cell": {"a": 19.141, "b": 5.238, "c": 5.245}, "sites": [["Ca", "4a", 0, 0.2416, 0], ["Ca", "8b", 0.1855, 0.2438, 0.0815], ["Ni", "8b", 0.0975, 0.2494, 0.5448], ["O", "4a", 0, 0.3225, 0.5506], ["O", "8b", 0.0833, 0.0399, 0.2548], ["O", "8b", 0.1112, 0.4628, 0.8301], ["O", "8b", 0.1953, 0.206, 0.5437]], "relaxed_in": "r²SCAN+U (U = 2.4 eV on Ni)", "starting_structure": "a calculated one from the Materials Project"}, "ground_state": {"method": "r²SCAN+U", "program": "our DFT code", "energy_above_hull_meV_per_atom": 76, "magnetic_order": "ferrimagnetic", "kind_of_order_is_decided_in_this_method": false}, "notes_on_the_results": {"notes": ["By Löwdin's projections, O1's p orbital along the axis of Vzz holds 1.44 electrons, and the two across it 1.75 each on average; O2's p orbital along the axis of Vzz holds 1.41 electrons, and the two across it 1.77 each on average; O3's p orbital along the axis of Vzz holds 1.41 electrons, and the two across it 1.76 each on average. These counts move charge from anions to cations, so they compare only between sites with like neighbours, and to about 0.03 electron. In our tests such counts followed large changes of a gradient, but not always those of about 10%.", "At Ca1, Ca2 and Ni, a coarser mesh of k-points may change the gradient by up to a quarter, or by 0.04 × 10²¹ V/m² where it is small.", "The remaining notes are on the crystal's structure and ground state.", "The magnetic order is undecided, since the lowest states are too close to rank with confidence.", "The electrons with a U may settle in several states, and this is the lowest that a search found in this cell.", "The crystal comes out as a metal with its U, which suits insulators: a U favours moments, and an order of charges or orbitals that would open a gap can be missed."]}, "run_times": {"this_property": ["Our DFT code, r²SCAN+U single point with electric field gradients, 2 runs (24 atoms, spin-polarised): 94 s (336 k-points) and 4.8 min (768 k-points) on 16 vCPUs (AMD EPYC).", "Our DFT code, r²SCAN+U single point (24 atoms, 336 k-points, spin-polarised): 2.0 min on 16 vCPUs (AMD EPYC).", "Together these used 2.2 vCPU-hours."]}}